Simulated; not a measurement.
{"material": "amorphous Ta₀.₆B₀.₄O₂.₁ on 4H-SiC", "family": "amorphous insulators on GaN and silicon carbide", "design": {"channel": "4H-SiC", "host": "Ta", "guest": "B", "share": 0.4, "nitrogen": 0}, "what": "one periodic stack of amorphous Ta₀.₆B₀.₄O₂.₁ and 4H-SiC(0001), with two interfaces", "formula": "Ta19B13C120H24O79Si120", "method": "Quenched from the melt with the learned potential PET-MAD, and partly relaxed in r²SCAN with the channel's inner planes held. The barriers use this stack's line-up, HSE06 edges for the channel, and dielectric-dependent PBE0 edges for the vibrating glass. The channel is two mirrored halves, whose backs are capped with hydrogen and face each other across a gap.", "check_against_measurements": {"summary": "Barriers for holes were compared with 18 photoemission values from three groups, mostly of simple oxides on GaN. A change of insulator within one group's values was 0.63 eV off, against 1.03 eV for predicting no change, but among the metal oxides alone it was hardly better than predicting no change. Barriers for electrons failed the same check (1.6 eV off, no better than no change), and oxynitrides, the interface's own dipole and the other properties are unchecked.", "properties": {"barrier for holes": {"bar": "missed, with an error in a change of 0.63 eV, where 0.5 was allowed and predicting no change gives 1.03", "least_change_taken_as_resolved": "0.65 eV"}}, "failed": {"barrier for electrons": "an error in a change of 1.63 eV, against a bar of 0.50 and 1.60 for predicting no change"}}, "known_limit": "Against 12 measured cases on GaN and SiC, ten of this method's conduction edges were within about 0.8 eV, as often high as low. MgO's was about 3 eV too low, and that of an oxide of Al and Ti 1.5 eV too high. So a change in the barrier for electrons between insulators was no better than predicting none.", "caveats": ["By our own rule, a cell is partly crystallised if its cations' strongest Bragg peak is over half a perfect crystal's. Glassy ones have 0.15 to 0.4 of it, and some lie between.", "The hybrid's gaps of these glasses can miss those of real films by about 2 eV either way. Silica's is 9.9 eV against a measured 8.9 (Afanas'ev and Stesmans, 2000), and MgO's barriers on GaN are 2.3 eV for holes and 0.1 for electrons, against a measured 1.2 and 2.8 (Supardan and colleagues, 2019)."], "quench_ps": 13.8, "partly_crystallised": false, "strongest_bragg_peak_of_the_cations": 0.209, "barriers_ev": {"electrons": 0.859, "holes": 2.452}, "r2scan_gap_at_one_k_point_ev": 2.582, "largest_force_left_ev_angstrom": 0.087, "structure_from_learned_potential": {"lattice_angstrom": [[9.228, 5.328, 0.0], [-9.228, 5.328, 0.0], [0.0, 0.0, 44.648]], "sites_fractional": [["Si", 0.0004, 0.4995, 0.6163], ["Si", 0.172, 0.8398, 0.6141], ["Si", 0.9988, 0.0019, 0.6119], ["Si", 0.1652, 0.3367, 0.6142], ["Si", 0.3367, 0.6698, 0.6125], ["Si", 0.3321, 0.1676, 0.6107], ["Si", 0.4971, 0.4981, 0.6125], ["Si", 0.6586, 0.8295, 0.6123], ["Si", 0.4929, 0.0001, 0.6133], ["Si", 0.6601, 0.332, 0.6149], ["Si", 0.8353, 0.6741, 0.6152], ["Si", 0.8287, 0.1625, 0.6142], ["C", 0.1658, 0.667, 0.6014], ["C", 0.3318, 0.0013, 0.5976], ["C", 0.165, 0.1706, 0.5993], ["C", 0.3323, 0.501, 0.5993], ["C", 0.4981, 0.8368, 0.5983], ["C", 0.4997, 0.335, 0.5981], ["C", 0.6656, 0.6658, 0.5998], ["C", 0.8279, 0.997, 0.5993], ["C", 0.6638, 0.1667, 0.6009], ["C", 0.833, 0.5017, 0.6029], ["C", 0.0027, 0.835, 0.5997], ["C", 0.9963, 0.3326, 0.6006], ["Si", 0.166, 0.6664, 0.558], ["Si", 0.3329, 0.9998, 0.5565], ["Si", 0.1663, 0.1677, 0.5571], ["Si", 0.333, 0.4998, 0.5572], ["Si", 0.4997, 0.8343, 0.5567], ["Si", 0.5004, 0.3338, 0.5567], ["Si", 0.6668, 0.6663, 0.5574], ["Si", 0.832, 0.9995, 0.5572], ["Si", 0.6661, 0.1667, 0.5579], ["Si", 0.8334, 0.5003, 0.5586], ["Si", 0.0007, 0.8333, 0.5575], ["Si", 0.9992, 0.3333, 0.5579], ["C", 0.1667, 0.5, 0.5434], ["C", 0.3333, 0.8333, 0.5434], ["C", 0.1667, 1.0, 0.5434], ["C", 0.3333, 0.3333, 0.5434], ["C", 0.5, 0.6667, 0.5434], ["C", 0.5, 0.1667, 0.5434], ["C", 0.6667, 0.5, 0.5434], ["C", 0.8333, 0.8333, 0.5434], ["C", 0.6667, 1.0, 0.5434], ["C", 0.8333, 0.3333, 0.5434], ["C", 0.0, 0.6667, 0.5434], ["C", 0.0, 0.1667, 0.5434], ["Si", 0.1667, 0.5, 0.501], ["Si", 0.3333, 0.8333, 0.501], ["Si", 0.1667, 1.0, 0.501], ["Si", 0.3333, 0.3333, 0.501], ["Si", 0.5, 0.6667, 0.501], ["Si", 0.5, 0.1667, 0.501], ["Si", 0.6667, 0.5, 0.501], ["Si", 0.8333, 0.8333, 0.501], ["Si", 0.6667, 1.0, 0.501], ["Si", 0.8333, 0.3333, 0.501], ["Si", 0.0, 0.6667, 0.501], ["Si", 0.0, 0.1667, 0.501], ["C", 0.1667, 0.6667, 0.4869], ["C", 0.3333, 0.0, 0.4869], ["C", 0.1667, 0.1667, 0.4869], ["C", 0.3333, 0.5, 0.4869], ["C", 0.5, 0.8333, 0.4869], ["C", 0.5, 0.3333, 0.4869], ["C", 0.6667, 0.6667, 0.4869], ["C", 0.8333, 0.0, 0.4869], ["C", 0.6667, 0.1667, 0.4869], ["C", 0.8333, 0.5, 0.4869], ["C", 0.0, 0.8333, 0.4869], ["C", 0.0, 0.3333, 0.4869], ["Si", 0.1667, 0.6667, 0.4446], ["Si", 0.3333, 0.0, 0.4446], ["Si", 0.1667, 0.1667, 0.4446], ["Si", 0.3333, 0.5, 0.4446], ["Si", 0.5, 0.8333, 0.4446], ["Si", 0.5, 0.3333, 0.4446], ["Si", 0.6667, 0.6667, 0.4446], ["Si", 0.8333, 0.0, 0.4446], ["Si", 0.6667, 0.1667, 0.4446], ["Si", 0.8333, 0.5, 0.4446], ["Si", 0.0, 0.8333, 0.4446], ["Si", 0.0, 0.3333, 0.4446], ["C", 1.0, 0.5, 0.4306], ["C", 0.1667, 0.8333, 0.4306], ["C", 0.0, 0.0, 0.4306], ["C", 0.1667, 0.3333, 0.4306], ["C", 0.3333, 0.6667, 0.4306], ["C", 0.3333, 0.1667, 0.4306], ["C", 0.5, 0.5, 0.4306], ["C", 0.6667, 0.8333, 0.4306], ["C", 0.5, 1.0, 0.4306], ["C", 0.6667, 0.3333, 0.4306], ["C", 0.8333, 0.6667, 0.4306], ["C", 0.8333, 0.1667, 0.4306], ["Si", 1.0, 0.5, 0.3882], ["Si", 0.1667, 0.8333, 0.3882], ["Si", 0.0, 0.0, 0.3882], ["Si", 0.1667, 0.3333, 0.3882], ["Si", 0.3333, 0.6667, 0.3882], ["Si", 0.3333, 0.1667, 0.3882], ["Si", 0.5, 0.5, 0.3882], ["Si", 0.6667, 0.8333, 0.3882], ["Si", 0.5, 1.0, 0.3882], ["Si", 0.6667, 0.3333, 0.3882], ["Si", 0.8333, 0.6667, 0.3882], ["Si", 0.8333, 0.1667, 0.3882], ["C", 0.1667, 0.6667, 0.3741], ["C", 0.3333, 0.0, 0.3741], ["C", 0.1667, 0.1667, 0.3741], ["C", 0.3333, 0.5, 0.3741], ["C", 0.5, 0.8333, 0.3741], ["C", 0.5, 0.3333, 0.3741], ["C", 0.6667, 0.6667, 0.3741], ["C", 0.8333, 0.0, 0.3741], ["C", 0.6667, 0.1667, 0.3741], ["C", 0.8333, 0.5, 0.3741], ["C", 0.0, 0.8333, 0.3741], ["C", 0.0, 0.3333, 0.3741], ["H", 0.1667, 0.6667, 0.3501], ["H", 0.3333, 0.0, 0.3501], ["H", 0.1667, 0.1667, 0.3501], ["H", 0.3333, 0.5, 0.3501], ["H", 0.5, 0.8333, 0.3501], ["H", 0.5, 0.3333, 0.3501], ["H", 0.6667, 0.6667, 0.3501], ["H", 0.8333, 0.0, 0.3501], ["H", 0.6667, 0.1667, 0.3501], ["H", 0.8333, 0.5, 0.3501], ["H", 0.0, 0.8333, 0.3501], ["H", 0.0, 0.3333, 0.3501], ["Si", 0.9975, 0.5019, 0.9993], ["Si", 0.1693, 0.8395, 0.9986], ["Si", 0.9972, 0.0015, 0.9994], ["Si", 0.167, 0.337, 0.0002], ["Si", 0.3335, 0.6667, 0.0006], ["Si", 0.3362, 0.168, 0.0003], ["Si", 0.4977, 0.4997, 0.001], ["Si", 0.6626, 0.8343, 0.0007], ["Si", 0.4964, 0.9986, 0.9997], ["Si", 0.6655, 0.3378, 0.0009], ["Si", 0.8322, 0.6693, 0.0004], ["Si", 0.8309, 0.1675, 0.9971], ["C", 0.1658, 0.6688, 0.0128], ["C", 0.3331, 0.0016, 0.0146], ["C", 0.1667, 0.1681, 0.013], ["C", 0.3328, 0.5013, 0.0151], ["C", 0.4971, 0.8341, 0.0151], ["C", 0.4989, 0.3349, 0.0152], ["C", 0.665, 0.6675, 0.0141], ["C", 0.8317, 0.0027, 0.0134], ["C", 0.6656, 0.168, 0.0126], ["C", 0.8332, 0.5026, 0.0144], ["C", 0.0005, 0.8358, 0.0134], ["C", 0.9973, 0.3337, 0.0129], ["Si", 0.1665, 0.6672, 0.0558], ["Si", 0.3333, 0.0, 0.0564], ["Si", 0.1667, 0.1668, 0.0559], ["Si", 0.3333, 0.5003, 0.0567], ["Si", 0.4993, 0.8335, 0.0566], ["Si", 0.4997, 0.3334, 0.0568], ["Si", 0.6663, 0.6668, 0.0564], ["Si", 0.8331, 0.001, 0.0559], ["Si", 0.6667, 0.1666, 0.0557], ["Si", 0.8335, 0.5005, 0.0565], ["Si", 0.0004, 0.8339, 0.056], ["Si", 0.999, 0.333, 0.0557], ["C", 0.1667, 0.5, 0.0704], ["C", 0.3333, 0.8333, 0.0704], ["C", 0.1667, 1.0, 0.0704], ["C", 0.3333, 0.3333, 0.0704], ["C", 0.5, 0.6667, 0.0704], ["C", 0.5, 0.1667, 0.0704], ["C", 0.6667, 0.5, 0.0704], ["C", 0.8333, 0.8333, 0.0704], ["C", 0.6667, 1.0, 0.0704], ["C", 0.8333, 0.3333, 0.0704], ["C", 0.0, 0.6667, 0.0704], ["C", 0.0, 0.1667, 0.0704], ["Si", 0.1667, 0.5, 0.1128], ["Si", 0.3333, 0.8333, 0.1128], ["Si", 0.1667, 1.0, 0.1128], ["Si", 0.3333, 0.3333, 0.1128], ["Si", 0.5, 0.6667, 0.1128], ["Si", 0.5, 0.1667, 0.1128], ["Si", 0.6667, 0.5, 0.1128], ["Si", 0.8333, 0.8333, 0.1128], ["Si", 0.6667, 1.0, 0.1128], ["Si", 0.8333, 0.3333, 0.1128], ["Si", 0.0, 0.6667, 0.1128], ["Si", 0.0, 0.1667, 0.1128], ["C", 0.1667, 0.6667, 0.1269], ["C", 0.3333, 0.0, 0.1269], ["C", 0.1667, 0.1667, 0.1269], ["C", 0.3333, 0.5, 0.1269], ["C", 0.5, 0.8333, 0.1269], ["C", 0.5, 0.3333, 0.1269], ["C", 0.6667, 0.6667, 0.1269], ["C", 0.8333, 0.0, 0.1269], ["C", 0.6667, 0.1667, 0.1269], ["C", 0.8333, 0.5, 0.1269], ["C", 0.0, 0.8333, 0.1269], ["C", 0.0, 0.3333, 0.1269], ["Si", 0.1667, 0.6667, 0.1692], ["Si", 0.3333, 0.0, 0.1692], ["Si", 0.1667, 0.1667, 0.1692], ["Si", 0.3333, 0.5, 0.1692], ["Si", 0.5, 0.8333, 0.1692], ["Si", 0.5, 0.3333, 0.1692], ["Si", 0.6667, 0.6667, 0.1692], ["Si", 0.8333, 0.0, 0.1692], ["Si", 0.6667, 0.1667, 0.1692], ["Si", 0.8333, 0.5, 0.1692], ["Si", 0.0, 0.8333, 0.1692], ["Si", 0.0, 0.3333, 0.1692], ["C", 1.0, 0.5, 0.1832], ["C", 0.1667, 0.8333, 0.1832], ["C", 0.0, 0.0, 0.1832], ["C", 0.1667, 0.3333, 0.1832], ["C", 0.3333, 0.6667, 0.1832], ["C", 0.3333, 0.1667, 0.1832], ["C", 0.5, 0.5, 0.1832], ["C", 0.6667, 0.8333, 0.1832], ["C", 0.5, 1.0, 0.1832], ["C", 0.6667, 0.3333, 0.1832], ["C", 0.8333, 0.6667, 0.1832], ["C", 0.8333, 0.1667, 0.1832], ["Si", 1.0, 0.5, 0.2256], ["Si", 0.1667, 0.8333, 0.2256], ["Si", 0.0, 0.0, 0.2256], ["Si", 0.1667, 0.3333, 0.2256], ["Si", 0.3333, 0.6667, 0.2256], ["Si", 0.3333, 0.1667, 0.2256], ["Si", 0.5, 0.5, 0.2256], ["Si", 0.6667, 0.8333, 0.2256], ["Si", 0.5, 1.0, 0.2256], ["Si", 0.6667, 0.3333, 0.2256], ["Si", 0.8333, 0.6667, 0.2256], ["Si", 0.8333, 0.1667, 0.2256], ["C", 0.1667, 0.6667, 0.2397], ["C", 0.3333, 0.0, 0.2397], ["C", 0.1667, 0.1667, 0.2397], ["C", 0.3333, 0.5, 0.2397], ["C", 0.5, 0.8333, 0.2397], ["C", 0.5, 0.3333, 0.2397], ["C", 0.6667, 0.6667, 0.2397], ["C", 0.8333, 0.0, 0.2397], ["C", 0.6667, 0.1667, 0.2397], ["C", 0.8333, 0.5, 0.2397], ["C", 0.0, 0.8333, 0.2397], ["C", 0.0, 0.3333, 0.2397], ["H", 0.1667, 0.6667, 0.2637], ["H", 0.3333, 0.0, 0.2637], ["H", 0.1667, 0.1667, 0.2637], ["H", 0.3333, 0.5, 0.2637], ["H", 0.5, 0.8333, 0.2637], ["H", 0.5, 0.3333, 0.2637], ["H", 0.6667, 0.6667, 0.2637], ["H", 0.8333, 0.0, 0.2637], ["H", 0.6667, 0.1667, 0.2637], ["H", 0.8333, 0.5, 0.2637], ["H", 0.0, 0.8333, 0.2637], ["H", 0.0, 0.3333, 0.2637], ["O", 0.6481, 0.6599, 0.8453], ["Ta", 0.3167, 0.4886, 0.9347], ["O", 0.9321, 0.6189, 0.9233], ["O", 0.2465, 0.6112, 0.8344], ["O", 0.8719, 0.3954, 0.7899], ["Ta", 0.9692, 0.3359, 0.7617], ["O", 0.681, 0.8278, 0.745], ["O", 0.9221, 0.8333, 0.923], ["Ta", 0.5691, 0.4656, 0.8659], ["O", 0.3538, 0.8507, 0.9168], ["O", 0.1294, 0.3278, 0.7754], ["O", 0.0929, 0.7257, 0.7772], ["Ta", 0.0908, 0.4204, 0.6835], ["O", 0.2733, 0.5358, 0.7014], ["B", 0.3905, 0.8617, 0.7482], ["O", 0.9623, 0.8376, 0.8418], ["O", 0.3854, 0.51, 0.8012], ["B", 0.0787, 0.3708, 0.8883], ["B", 0.021, 0.9598, 0.937], ["O", 0.4081, 0.5072, 0.8628], ["O", 0.1661, 0.3577, 0.6506], ["O", 0.7755, 0.73, 0.7105], ["O", 0.2701, 0.987, 0.8834], ["B", 0.3356, 0.9554, 0.6647], ["O", 0.0565, 0.404, 0.8602], ["O", 0.309, 0.2314, 0.6989], ["Ta", 0.3133, 0.3106, 0.7892], ["O", 0.2919, 0.9148, 0.7487], ["O", 0.5947, 0.4136, 0.7063], ["O", 0.2988, 0.201, 0.7545], ["O", 0.9888, 0.5045, 0.963], ["Ta", 0.8888, 0.8621, 0.68], ["O", 0.3388, 0.7292, 0.7348], ["Ta", 0.516, 0.339, 0.9363], ["O", 0.3611, 0.1707, 0.9639], ["O", 0.012, 0.4329, 0.7249], ["Ta", 0.0379, 0.7431, 0.8179], ["O", 0.8306, 0.6509, 0.7997], ["O", 0.2178, 0.9075, 0.8215], ["O", 0.2395, 0.1763, 0.8195], ["Ta", 0.5093, 0.8352, 0.9353], ["O", 0.9746, 0.2229, 0.6928], ["B", 0.1493, 0.8492, 0.7608], ["O", 0.8309, 0.1469, 0.7538], ["Ta", 0.4427, 0.6471, 0.8335], ["O", 0.8529, 0.3742, 0.9203], ["O", 0.4872, 0.1684, 0.9178], ["O", 0.8059, 0.98, 0.6882], ["B", 0.113, 0.5357, 0.8461], ["O", 0.4818, 0.9804, 0.9632], ["O", 0.4257, 0.2742, 0.8631], ["O", 0.79, 0.9747, 0.8531], ["Ta", 0.7022, 0.9622, 0.7752], ["O", 0.5168, 0.9405, 0.7614], ["O", 0.4844, 0.4823, 0.9642], ["B", 0.8656, 0.1154, 0.6766], ["O", 0.8213, 0.1517, 0.6507], ["O", 0.203, 0.8645, 0.6506], ["Ta", 0.3221, 0.0793, 0.8476], ["O", 0.8451, 0.7063, 0.6513], ["O", 0.8278, 0.169, 0.9601], ["O", 0.6592, 0.3553, 0.9646], ["O", 0.3642, 0.6826, 0.6488], ["O", 0.3413, 0.1701, 0.6466], ["Ta", 0.7974, 0.8445, 0.8279], ["Ta", 0.3083, 0.9947, 0.9294], ["O", 0.7247, 0.1769, 0.8778], ["O", 0.9884, 0.0015, 0.6475], ["O", 0.0884, 0.9276, 0.7533], ["O", 0.6266, 0.8036, 0.6488], ["O", 0.4971, 0.8342, 0.8541], ["O", 0.0673, 0.9543, 0.699], ["O", 0.1805, 0.3584, 0.9641], ["B", 0.3707, 0.6739, 0.7106], ["O", 0.6417, 0.8323, 0.965], ["B", 0.6309, 0.4737, 0.7342], ["O", 0.1532, 0.0377, 0.9248], ["B", 0.4957, 0.7466, 0.6636], ["O", 0.8676, 0.956, 0.7927], ["O", 0.9937, 0.2302, 0.8994], ["Ta", 0.4743, 0.3284, 0.673], ["O", 0.8263, 0.6715, 0.9643], ["O", 0.4642, 0.9888, 0.6498], ["O", 0.0151, 0.4951, 0.654], ["O", 0.7075, 0.4395, 0.7529], ["B", 0.8939, 0.7085, 0.937], ["B", 0.6812, 0.7122, 0.7332], ["O", 0.4856, 0.4819, 0.6498], ["O", 0.6709, 0.9779, 0.9147], ["Ta", 0.8142, 0.1818, 0.9163], ["Ta", 0.7225, 0.4482, 0.7967], ["O", 0.4941, 0.0894, 0.8378], ["O", 0.9858, 0.0019, 0.9632], ["O", 0.3564, 0.3522, 0.918], ["O", 0.6357, 0.4745, 0.9052], ["O", 0.6937, 0.4347, 0.84], ["O", 0.1766, 0.4746, 0.9069], ["O", 0.5892, 0.5734, 0.7428], ["O", 0.7041, 0.0842, 0.8091], ["O", 0.6042, 0.794, 0.8051], ["Ta", 0.6359, 0.0322, 0.8483], ["Ta", 0.2387, 0.0571, 0.7221], ["O", 0.0215, 0.5914, 0.8412], ["O", 0.1827, 0.8626, 0.9624], ["O", 0.3437, 0.6589, 0.9637], ["O", 0.3441, 0.0004, 0.6937], ["O", 0.514, 0.358, 0.7946], ["B", 0.9232, 0.4992, 0.9364], ["O", 0.4728, 0.6618, 0.9165], ["O", 0.4943, 0.7542, 0.694], ["O", 0.631, 0.3234, 0.6511]]}, "structure_after_r2scan": {"lattice_angstrom": [[9.228, 5.328, 0.0], [-9.228, 5.328, 0.0], [0.0, 0.0, 44.648]], "sites_fractional": [["Si", 0.0027, 0.4985, 0.6164], ["Si", 0.1718, 0.8376, 0.6133], ["Si", 0.0021, 0.0019, 0.6116], ["Si", 0.1675, 0.3349, 0.6142], ["Si", 0.3385, 0.6684, 0.6128], ["Si", 0.3349, 0.168, 0.6121], ["Si", 0.5001, 0.497, 0.6133], ["Si", 0.6603, 0.8286, 0.6123], ["Si", 0.4935, 0.9975, 0.6133], ["Si", 0.665, 0.3307, 0.614], ["Si", 0.8379, 0.6747, 0.6153], ["Si", 0.8301, 0.1601, 0.6143], ["C", 0.1676, 0.6657, 0.6013], ["C", 0.3331, 0.0015, 0.5981], ["C", 0.1684, 0.1701, 0.5993], ["C", 0.3347, 0.5, 0.5997], ["C", 0.4992, 0.8353, 0.5983], ["C", 0.5024, 0.3341, 0.5985], ["C", 0.6673, 0.6649, 0.6], ["C", 0.8303, 0.996, 0.5994], ["C", 0.6654, 0.1641, 0.6008], ["C", 0.8359, 0.502, 0.6029], ["C", 0.004, 0.8346, 0.5993], ["C", 0.9977, 0.3311, 0.6009], ["Si", 0.1665, 0.6661, 0.558], ["Si", 0.3332, 0.0003, 0.5567], ["Si", 0.1672, 0.1677, 0.5572], ["Si", 0.3336, 0.4997, 0.5574], ["Si", 0.4998, 0.834, 0.5568], ["Si", 0.5005, 0.3336, 0.5569], ["Si", 0.6669, 0.6659, 0.5575], ["Si", 0.8322, 0.9991, 0.5572], ["Si", 0.6661, 0.1658, 0.5578], ["Si", 0.8341, 0.5006, 0.5585], ["Si", 0.0008, 0.8332, 0.5573], ["Si", 0.9994, 0.333, 0.558], ["C", 0.1667, 0.5, 0.5434], ["C", 0.3333, 0.8333, 0.5434], ["C", 0.1667, 1.0, 0.5434], ["C", 0.3333, 0.3333, 0.5434], ["C", 0.5, 0.6667, 0.5434], ["C", 0.5, 0.1667, 0.5434], ["C", 0.6667, 0.5, 0.5434], ["C", 0.8333, 0.8333, 0.5434], ["C", 0.6667, 1.0, 0.5434], ["C", 0.8333, 0.3333, 0.5434], ["C", 0.0, 0.6667, 0.5434], ["C", 0.0, 0.1667, 0.5434], ["Si", 0.1667, 0.5, 0.501], ["Si", 0.3333, 0.8333, 0.501], ["Si", 0.1667, 1.0, 0.501], ["Si", 0.3333, 0.3333, 0.501], ["Si", 0.5, 0.6667, 0.501], ["Si", 0.5, 0.1667, 0.501], ["Si", 0.6667, 0.5, 0.501], ["Si", 0.8333, 0.8333, 0.501], ["Si", 0.6667, 1.0, 0.501], ["Si", 0.8333, 0.3333, 0.501], ["Si", 0.0, 0.6667, 0.501], ["Si", 0.0, 0.1667, 0.501], ["C", 0.1667, 0.6667, 0.4869], ["C", 0.3333, 0.0, 0.4869], ["C", 0.1667, 0.1667, 0.4869], ["C", 0.3333, 0.5, 0.4869], ["C", 0.5, 0.8333, 0.4869], ["C", 0.5, 0.3333, 0.4869], ["C", 0.6667, 0.6667, 0.4869], ["C", 0.8333, 0.0, 0.4869], ["C", 0.6667, 0.1667, 0.4869], ["C", 0.8333, 0.5, 0.4869], ["C", 0.0, 0.8333, 0.4869], ["C", 0.0, 0.3333, 0.4869], ["Si", 0.1667, 0.6667, 0.4446], ["Si", 0.3333, 0.0, 0.4446], ["Si", 0.1667, 0.1667, 0.4446], ["Si", 0.3333, 0.5, 0.4446], ["Si", 0.5, 0.8333, 0.4446], ["Si", 0.5, 0.3333, 0.4446], ["Si", 0.6667, 0.6667, 0.4446], ["Si", 0.8333, 0.0, 0.4446], ["Si", 0.6667, 0.1667, 0.4446], ["Si", 0.8333, 0.5, 0.4446], ["Si", 0.0, 0.8333, 0.4446], ["Si", 0.0, 0.3333, 0.4446], ["C", 1.0, 0.5, 0.4306], ["C", 0.1667, 0.8333, 0.4306], ["C", 0.0, 0.0, 0.4306], ["C", 0.1667, 0.3333, 0.4306], ["C", 0.3333, 0.6667, 0.4306], ["C", 0.3333, 0.1667, 0.4306], ["C", 0.5, 0.5, 0.4306], ["C", 0.6667, 0.8333, 0.4306], ["C", 0.5, 1.0, 0.4306], ["C", 0.6667, 0.3333, 0.4306], ["C", 0.8333, 0.6667, 0.4306], ["C", 0.8333, 0.1667, 0.4306], ["Si", 1.0, 0.5, 0.3882], ["Si", 0.1667, 0.8333, 0.3882], ["Si", 0.0, 0.0, 0.3882], ["Si", 0.1667, 0.3333, 0.3882], ["Si", 0.3333, 0.6667, 0.3882], ["Si", 0.3333, 0.1667, 0.3882], ["Si", 0.5, 0.5, 0.3882], ["Si", 0.6667, 0.8333, 0.3882], ["Si", 0.5, 1.0, 0.3882], ["Si", 0.6667, 0.3333, 0.3882], ["Si", 0.8333, 0.6667, 0.3882], ["Si", 0.8333, 0.1667, 0.3882], ["C", 0.1667, 0.6667, 0.3741], ["C", 0.3333, 0.0, 0.3741], ["C", 0.1667, 0.1667, 0.3741], ["C", 0.3333, 0.5, 0.3741], ["C", 0.5, 0.8333, 0.3741], ["C", 0.5, 0.3333, 0.3741], ["C", 0.6667, 0.6667, 0.3741], ["C", 0.8333, 0.0, 0.3741], ["C", 0.6667, 0.1667, 0.3741], ["C", 0.8333, 0.5, 0.3741], ["C", 0.0, 0.8333, 0.3741], ["C", 0.0, 0.3333, 0.3741], ["H", 0.1667, 0.6667, 0.3501], ["H", 0.3333, 0.0, 0.3501], ["H", 0.1667, 0.1667, 0.3501], ["H", 0.3333, 0.5, 0.3501], ["H", 0.5, 0.8333, 0.3501], ["H", 0.5, 0.3333, 0.3501], ["H", 0.6667, 0.6667, 0.3501], ["H", 0.8333, 0.0, 0.3501], ["H", 0.6667, 0.1667, 0.3501], ["H", 0.8333, 0.5, 0.3501], ["H", 0.0, 0.8333, 0.3501], ["H", 0.0, 0.3333, 0.3501], ["Si", 0.9975, 0.4996, 0.9997], ["Si", 0.1686, 0.8364, 0.9994], ["Si", 0.9978, 0.9992, 0.9995], ["Si", 0.1668, 0.3347, 0.0005], ["Si", 0.3337, 0.664, 0.0008], ["Si", 0.3361, 0.1655, 0.0008], ["Si", 0.4979, 0.4969, 0.0013], ["Si", 0.6632, 0.8325, 0.0009], ["Si", 0.4956, 0.9957, 1.0], ["Si", 0.6661, 0.3359, 0.0012], ["Si", 0.8323, 0.6672, 0.0006], ["Si", 0.8313, 0.1652, 0.9978], ["C", 0.166, 0.6664, 0.0129], ["C", 0.333, 0.9992, 0.0148], ["C", 0.1667, 0.1661, 0.0131], ["C", 0.3331, 0.499, 0.0152], ["C", 0.4975, 0.8321, 0.0151], ["C", 0.4994, 0.3327, 0.0153], ["C", 0.6651, 0.6657, 0.014], ["C", 0.8323, 0.0005, 0.0134], ["C", 0.6653, 0.1657, 0.0126], ["C", 0.8335, 0.501, 0.0145], ["C", 0.0002, 0.8337, 0.0136], ["C", 0.9975, 0.3321, 0.0131], ["Si", 0.1666, 0.6668, 0.0559], ["Si", 0.3332, 0.9997, 0.0566], ["Si", 0.1667, 0.1664, 0.056], ["Si", 0.3334, 0.4999, 0.0568], ["Si", 0.4992, 0.8331, 0.0567], ["Si", 0.4997, 0.333, 0.0569], ["Si", 0.6662, 0.6663, 0.0564], ["Si", 0.8332, 0.0005, 0.0559], ["Si", 0.6665, 0.1662, 0.0557], ["Si", 0.8335, 0.5002, 0.0565], ["Si", 0.0002, 0.8335, 0.0561], ["Si", 0.999, 0.3327, 0.0558], ["C", 0.1667, 0.5, 0.0704], ["C", 0.3333, 0.8333, 0.0704], ["C", 0.1667, 1.0, 0.0704], ["C", 0.3333, 0.3333, 0.0704], ["C", 0.5, 0.6667, 0.0704], ["C", 0.5, 0.1667, 0.0704], ["C", 0.6667, 0.5, 0.0704], ["C", 0.8333, 0.8333, 0.0704], ["C", 0.6667, 1.0, 0.0704], ["C", 0.8333, 0.3333, 0.0704], ["C", 0.0, 0.6667, 0.0704], ["C", 0.0, 0.1667, 0.0704], ["Si", 0.1667, 0.5, 0.1128], ["Si", 0.3333, 0.8333, 0.1128], ["Si", 0.1667, 1.0, 0.1128], ["Si", 0.3333, 0.3333, 0.1128], ["Si", 0.5, 0.6667, 0.1128], ["Si", 0.5, 0.1667, 0.1128], ["Si", 0.6667, 0.5, 0.1128], ["Si", 0.8333, 0.8333, 0.1128], ["Si", 0.6667, 1.0, 0.1128], ["Si", 0.8333, 0.3333, 0.1128], ["Si", 0.0, 0.6667, 0.1128], ["Si", 0.0, 0.1667, 0.1128], ["C", 0.1667, 0.6667, 0.1269], ["C", 0.3333, 0.0, 0.1269], ["C", 0.1667, 0.1667, 0.1269], ["C", 0.3333, 0.5, 0.1269], ["C", 0.5, 0.8333, 0.1269], ["C", 0.5, 0.3333, 0.1269], ["C", 0.6667, 0.6667, 0.1269], ["C", 0.8333, 0.0, 0.1269], ["C", 0.6667, 0.1667, 0.1269], ["C", 0.8333, 0.5, 0.1269], ["C", 0.0, 0.8333, 0.1269], ["C", 0.0, 0.3333, 0.1269], ["Si", 0.1667, 0.6667, 0.1692], ["Si", 0.3333, 0.0, 0.1692], ["Si", 0.1667, 0.1667, 0.1692], ["Si", 0.3333, 0.5, 0.1692], ["Si", 0.5, 0.8333, 0.1692], ["Si", 0.5, 0.3333, 0.1692], ["Si", 0.6667, 0.6667, 0.1692], ["Si", 0.8333, 0.0, 0.1692], ["Si", 0.6667, 0.1667, 0.1692], ["Si", 0.8333, 0.5, 0.1692], ["Si", 0.0, 0.8333, 0.1692], ["Si", 0.0, 0.3333, 0.1692], ["C", 1.0, 0.5, 0.1832], ["C", 0.1667, 0.8333, 0.1832], ["C", 0.0, 0.0, 0.1832], ["C", 0.1667, 0.3333, 0.1832], ["C", 0.3333, 0.6667, 0.1832], ["C", 0.3333, 0.1667, 0.1832], ["C", 0.5, 0.5, 0.1832], ["C", 0.6667, 0.8333, 0.1832], ["C", 0.5, 1.0, 0.1832], ["C", 0.6667, 0.3333, 0.1832], ["C", 0.8333, 0.6667, 0.1832], ["C", 0.8333, 0.1667, 0.1832], ["Si", 1.0, 0.5, 0.2256], ["Si", 0.1667, 0.8333, 0.2256], ["Si", 0.0, 0.0, 0.2256], ["Si", 0.1667, 0.3333, 0.2256], ["Si", 0.3333, 0.6667, 0.2256], ["Si", 0.3333, 0.1667, 0.2256], ["Si", 0.5, 0.5, 0.2256], ["Si", 0.6667, 0.8333, 0.2256], ["Si", 0.5, 1.0, 0.2256], ["Si", 0.6667, 0.3333, 0.2256], ["Si", 0.8333, 0.6667, 0.2256], ["Si", 0.8333, 0.1667, 0.2256], ["C", 0.1667, 0.6667, 0.2397], ["C", 0.3333, 0.0, 0.2397], ["C", 0.1667, 0.1667, 0.2397], ["C", 0.3333, 0.5, 0.2397], ["C", 0.5, 0.8333, 0.2397], ["C", 0.5, 0.3333, 0.2397], ["C", 0.6667, 0.6667, 0.2397], ["C", 0.8333, 0.0, 0.2397], ["C", 0.6667, 0.1667, 0.2397], ["C", 0.8333, 0.5, 0.2397], ["C", 0.0, 0.8333, 0.2397], ["C", 0.0, 0.3333, 0.2397], ["H", 0.1667, 0.6667, 0.2637], ["H", 0.3333, 0.0, 0.2637], ["H", 0.1667, 0.1667, 0.2637], ["H", 0.3333, 0.5, 0.2637], ["H", 0.5, 0.8333, 0.2637], ["H", 0.5, 0.3333, 0.2637], ["H", 0.6667, 0.6667, 0.2637], ["H", 0.8333, 0.0, 0.2637], ["H", 0.6667, 0.1667, 0.2637], ["H", 0.8333, 0.5, 0.2637], ["H", 0.0, 0.8333, 0.2637], ["H", 0.0, 0.3333, 0.2637], ["O", 0.665, 0.6442, 0.845], ["Ta", 0.3189, 0.4815, 0.9353], ["O", 0.9316, 0.6125, 0.9236], ["O", 0.2642, 0.5902, 0.8346], ["O", 0.8893, 0.3802, 0.791], ["Ta", 0.9889, 0.3309, 0.7617], ["O", 0.7189, 0.8246, 0.7465], ["O", 0.9235, 0.8283, 0.9232], ["Ta", 0.5856, 0.4479, 0.8652], ["O", 0.3489, 0.8386, 0.9174], ["O", 0.1476, 0.3245, 0.776], ["O", 0.1191, 0.6946, 0.7781], ["Ta", 0.0968, 0.4182, 0.6831], ["O", 0.2818, 0.5244, 0.7015], ["B", 0.4144, 0.8478, 0.7498], ["O", 0.9678, 0.8059, 0.8419], ["O", 0.4078, 0.4984, 0.8002], ["B", 0.085, 0.356, 0.8889], ["B", 0.0233, 0.9551, 0.9372], ["O", 0.4255, 0.4878, 0.862], ["O", 0.1692, 0.3516, 0.6508], ["O", 0.819, 0.7381, 0.7115], ["O", 0.2697, 0.9753, 0.8833], ["B", 0.3298, 0.9314, 0.6648], ["O", 0.0713, 0.383, 0.8598], ["O", 0.3783, 0.2168, 0.7045], ["Ta", 0.3245, 0.2939, 0.7896], ["O", 0.3169, 0.9007, 0.7524], ["O", 0.6404, 0.441, 0.7032], ["O", 0.2779, 0.1626, 0.7569], ["O", 0.9893, 0.4995, 0.9632], ["Ta", 0.9144, 0.8703, 0.6802], ["O", 0.3578, 0.7126, 0.7373], ["Ta", 0.5158, 0.3302, 0.9366], ["O", 0.3618, 0.1656, 0.9643], ["O", 0.0254, 0.4295, 0.7251], ["Ta", 0.0504, 0.7188, 0.8172], ["O", 0.8497, 0.6266, 0.7969], ["O", 0.2217, 0.8935, 0.8203], ["O", 0.2511, 0.1685, 0.8212], ["Ta", 0.5086, 0.8275, 0.9355], ["O", 0.9761, 0.2202, 0.6922], ["B", 0.1673, 0.8119, 0.76], ["O", 0.8542, 0.1393, 0.7549], ["Ta", 0.4622, 0.6313, 0.8332], ["O", 0.8581, 0.3682, 0.9202], ["O", 0.4875, 0.1585, 0.9187], ["O", 0.8166, 0.9737, 0.6878], ["B", 0.1306, 0.5165, 0.8463], ["O", 0.4776, 0.9731, 0.9633], ["O", 0.4468, 0.2555, 0.8632], ["O", 0.8079, 0.962, 0.8559], ["Ta", 0.7294, 0.9559, 0.7762], ["O", 0.5457, 0.9293, 0.761], ["O", 0.4841, 0.4761, 0.9643], ["B", 0.8696, 0.1097, 0.6761], ["O", 0.8184, 0.1418, 0.6508], ["O", 0.1971, 0.8557, 0.6501], ["Ta", 0.3295, 0.0616, 0.8476], ["O", 0.8539, 0.7107, 0.6513], ["O", 0.8283, 0.1629, 0.9606], ["O", 0.6611, 0.3525, 0.9647], ["O", 0.3651, 0.6802, 0.6494], ["O", 0.3498, 0.1774, 0.6483], ["Ta", 0.8148, 0.8348, 0.8298], ["Ta", 0.3083, 0.9848, 0.9305], ["O", 0.7382, 0.1714, 0.8771], ["O", 0.002, 0.0068, 0.6474], ["O", 0.0919, 0.8694, 0.7487], ["O", 0.6276, 0.8046, 0.6486], ["O", 0.5156, 0.8143, 0.8548], ["O", 0.0927, 0.9878, 0.6999], ["O", 0.1801, 0.3541, 0.9643], ["B", 0.3807, 0.6609, 0.7113], ["O", 0.6434, 0.8314, 0.965], ["B", 0.669, 0.4691, 0.7329], ["O", 0.1562, 0.0306, 0.9249], ["B", 0.4984, 0.7429, 0.6637], ["O", 0.8933, 0.9527, 0.7954], ["O", 0.9986, 0.2188, 0.9014], ["Ta", 0.5024, 0.3322, 0.6732], ["O", 0.8265, 0.6671, 0.9644], ["O", 0.4607, 0.9797, 0.6498], ["O", 0.0185, 0.4928, 0.6542], ["O", 0.7184, 0.4015, 0.7506], ["B", 0.8939, 0.703, 0.9372], ["B", 0.7266, 0.7128, 0.7349], ["O", 0.4948, 0.481, 0.6505], ["O", 0.6661, 0.9742, 0.9143], ["Ta", 0.8187, 0.1764, 0.9171], ["Ta", 0.7347, 0.426, 0.795], ["O", 0.4962, 0.0556, 0.8395], ["O", 0.9886, 0.9981, 0.9632], ["O", 0.3569, 0.3443, 0.9181], ["O", 0.6414, 0.4616, 0.9054], ["O", 0.7077, 0.4172, 0.838], ["O", 0.1786, 0.4655, 0.9071], ["O", 0.645, 0.575, 0.7456], ["O", 0.7201, 0.0699, 0.8108], ["O", 0.6282, 0.7836, 0.8054], ["Ta", 0.6498, 0.0166, 0.8498], ["Ta", 0.2526, 0.0321, 0.7238], ["O", 0.0433, 0.5778, 0.8426], ["O", 0.1804, 0.8563, 0.963], ["O", 0.3455, 0.6543, 0.9639], ["O", 0.3297, 0.9477, 0.6951], ["O", 0.5214, 0.3322, 0.7926], ["B", 0.925, 0.4936, 0.9366], ["O", 0.4755, 0.6553, 0.9169], ["O", 0.5008, 0.7451, 0.6942], ["O", 0.6468, 0.3185, 0.6506]]}, "definitions": "The barrier for holes is the channel's valence edge less the insulator's, and that for electrons is the insulator's conduction edge less the channel's. By our own rule, the glass's valence edge passes over one filled level for every 20 anions, which in oxides usually puts it 0.2 to 0.7 eV under the highest, and with nitrogen can put it further. Its conduction edge passes over up to as many empty levels that are spread over fewer than ten atoms.", "run_times": ["r²SCAN and HSE06 on the channel's crystal (8 atoms): 8 s on 16 vCPUs (Intel Xeon).", "melt, quench and vibrations of the glass with PET-MAD, 6 runs (105 atoms): 1,685 to 2,879 s each on 4 vCPUs (AMD EPYC).", "r²SCAN relaxation of the glass in the DFT code, 6 runs (105 atoms): 260 to 585 s each on 16 vCPUs (AMD EPYC, Intel Xeon).", "levels of the glass in the DFT code, once with HSE06 and twice with dielectric-dependent PBE0, 6 runs (105 atoms): 234 to 442 s each on 16 vCPUs (AMD EPYC).", "melt and quench of the insulator on the channel with PET-MAD, 10 runs (279 atoms): 723 to 2,339 s each on 16 vCPUs (AMD EPYC, Intel Xeon).", "r²SCAN relaxation of the stack in the DFT code, 10 runs (375 atoms): 193 to 416 s each on 16 vCPUs (AMD EPYC, Intel Xeon)."]}